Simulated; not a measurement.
{"formula": "InGe2NbO8", "space_group": "I-4m2", "property": "band gap under pressure", "method": {"name": "r²SCAN, from cells of slightly less and more volume with the shape and atoms relaxed, at 0 K", "program": "dft", "known_error": "In our tests of r²SCAN on nine mostly stiff crystals without moments, the gap's dE/d ln V was on average 1.0 eV from the measured one and its dE/dP 7 meV per GPa, though a soft crystal's error per GPa can be many times that."}, "notes": ["The remaining notes are on the crystal's structure and ground state.", "In a wide-gap oxide of Ti, V, Nb, Ta, Mo or W, the gap in r²SCAN is typically 0 to 15% below the measured edge of absorption, by our tests."], "caution": "Some of these results are doubtful; see the notes after them.", "structure": {"cell": {"a": 6.615, "c": 6.268}, "sites": [["In", "2a", 0, 0, 0], ["Ge", "2b", 0, 0, 0.5], ["Ge", "2c", 0, 0.5, 0.25], ["Nb", "2d", 0, 0.5, 0.75], ["O", "8i", 0.1987, 0, 0.3167], ["O", "8i", 0.3187, 0, 0.9527]], "relaxed_in": "r²SCAN", "starting_structure": "a calculated one from the Alexandria database"}, "values": {"gap_slope_with_pressure_meV_per_GPa": null, "gap_slope_with_log_volume_eV": null, "least_direct_gap_slope_with_log_volume_eV": -2.5, "hydrostatic_bulk_modulus_GPa": 213}, "ground_state": {"method": "r²SCAN", "program": "dft", "energy_above_hull_meV_per_atom": 97, "band_gap_eV": 3.59, "magnetic_order": "none"}, "notes_on_the_results": {"notes": ["With 2% less and more volume (steps of 0.02 in ln V), and the shape and atoms relaxed, the pressure changes by +4.46 and −4.04 GPa, which is a bulk modulus of 213 GPa. Each 1% of volume changes a by 0.40% and c by 0.21%.", "The r²SCAN gap changes by +82 meV when squeezed and by −106 meV when stretched. Those make no single slope, as the top of the valence bands moves to another k-point when squeezed. The squeezed side alone gives a dE/d ln V of −4.12 eV and the stretched side −5.31, and neither counts as a result.", "The least direct gap changes by +47 meV when squeezed and by −53 meV when stretched, so its dE/d ln V is −2.50 eV and its dE/dP is 11.8 meV per GPa."]}, "run_times": {"this_property": ["r²SCAN relaxation in a fixed cell, 5 runs (12 atoms, 256 k-points): from 6 s (1 step) to 17 s (4 steps) on 16 vCPUs (AMD EPYC), summing to 52 s.", "r²SCAN single point with band energies, 3 runs (12 atoms, 4×4×4 k-mesh): from 10 s (bands at 40 k-points) to 11 s (bands at 38 k-points) on 4 vCPUs (AMD EPYC), summing to 31 s.", "Together these used 16 vCPU-minutes."]}}